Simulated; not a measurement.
{"formula": "C4H14F4N2O2V", "space_group": "P-1", "property": "refractive index and optical absorption", "method": {"name": "r²SCAN+rVV10 by independent particles, moved to HSE06's gap, without excitons, local fields, phonons or spin–orbit coupling", "program": "dft", "known_error": "We have no test on magnets, and in our tests on 54 other crystals with direct gaps over 1.2 eV, it missed the refractive index measured below the gap by 3% on average."}, "notes": ["The onsets share the error of HSE06's gap. In our tests on seven magnetic oxides of Ti or V, HSE06's gap was 0.9 to 2.2 eV wider than the measured one.", "Coordinates of k are in the reciprocal axes of the conventional cell.", "The remaining notes are on the crystal's structure and ground state.", "Without a U, the gap in r²SCAN+rVV10 of a compound with moments on an open d shell can be several times too narrow.", "r²SCAN+rVV10 can choose the wrong magnetic order, or give one to a crystal that really has none."], "caution": "Some of these results are doubtful; see the notes after them.", "structure": {"cell": {"a": 5.568, "b": 8.104, "c": 9.507, "alpha": 97.62, "beta": 99.17, "gamma": 103.74}, "sites": [["N", "2i", 0.0356, 0.2242, 0.4146], ["N", "2i", 0.072, 0.7467, 0.8853], ["H", "2i", 0.0177, 0.4688, 0.3719], ["H", "2i", 0.0495, 0.3711, 0.1109], ["H", "2i", 0.0572, 0.9932, 0.8482], ["H", "2i", 0.0875, 0.8937, 0.5832], ["H", "2i", 0.0795, 0.2845, 0.7955], ["H", "2i", 0.1416, 0.2762, 0.5174], ["H", "2i", 0.1811, 0.7986, 0.9894], ["H", "2i", 0.2086, 0.1243, 0.0923], ["H", "2i", 0.2441, 0.6466, 0.5636], ["H", "2i", 0.2718, 0.3891, 0.9371], ["H", "2i", 0.3094, 0.1044, 0.3566], ["H", "2i", 0.3534, 0.6339, 0.8268], ["H", "2i", 0.3506, 0.3234, 0.3304], ["H", "2i", 0.3836, 0.852, 0.8013], ["V", "2i", 0.4439, 0.7348, 0.2549], ["C", "2i", 0.0755, 0.1331, 0.1634], ["C", "2i", 0.1132, 0.6572, 0.6356], ["C", "2i", 0.2146, 0.1981, 0.3183], ["C", "2i", 0.2527, 0.725, 0.7895], ["O", "2i", 0.1966, 0.7352, 0.3252], ["O", "2i", 0.2316, 0.2846, 0.8645], ["F", "2i", 0.2821, 0.5417, 0.0939], ["F", "2i", 0.2982, 0.0815, 0.624], ["F", "2i", 0.4019, 0.8889, 0.1219], ["F", "2i", 0.4126, 0.4133, 0.6388]], "relaxed_in": "r²SCAN+rVV10", "starting_structure": "a measured one from the Crystallography Open Database"}, "values": {"refractive_index_at_long_wavelengths": 1.57, "electronic_permittivity": 2.47, "refractive_index_at_589_nm": 1.58, "refractive_index_at_589_nm_by_polarisation": {"at 25° from b": 1.55, "at 42° from c": 1.56, "at 15° from a": 1.65}, "birefringence_at_long_wavelengths": 0.097, "birefringence_at_589_nm": 0.103, "abbe_number": 74, "onset_of_direct_absorption_at_1_per_μm_eV": 7.25, "onset_above_band_gap_eV": 3.05, "onset_of_direct_absorption_at_10_per_μm_eV": 7.4, "direct_absorption_at_589_nm_per_μm": 0, "efficiency_of_an_ideal_solar_cell_0.5_μm_thick_by_direct_absorption_percent": 0.0}, "ground_state": {"method": "r²SCAN+rVV10", "program": "dft", "energy_above_hull_meV_per_atom": 85, "magnetic_order": "ferromagnetic", "kind_of_order_is_decided_in_this_method": false}, "notes_on_the_results": {"notes": ["Every transition is moved up by 2.42 eV, which makes the least direct gap 4.23 eV, as in HSE06. The band gap in HSE06 is 4.21 eV, and without phonons nothing is absorbed between the two. The calculated cell is nearly 2 copies of a smaller one, whose bands it folds together, so the least direct gap here may be an indirect gap of that smaller cell.", "The transition across r²SCAN+rVV10's least direct gap, at the zone-boundary point k = (0, 0.5, −0.5) in this cell's folded zone, is forbidden or nearly so: its Kane energy 2|p|²/m is under 0.01 eV. No transition at that point up to 3.0 eV higher has a mean Kane energy of 1 eV.", "Direct absorption that is under 1 per μm, but can still matter in a thick piece, begins at the least direct gap of 4.23 eV.", "Some polarisation reaches 1 per μm at 7.24 eV, and at 7.43 eV all of them do, a spread of 0.20 eV. The first polarisation lies at 5° from a and the last at 13° from b, 88° apart.", "Up to 11 eV, the mean ε₂, smoothed by 0.1 eV, has peaks of 1.9 at 7.6 eV, 1.7 at 8.4 eV, 1.2 at 9.4 eV and 1.8 at 10.6 eV.", "The shift exceeds the gap that it corrects, so the strength of the absorption near the edge is uncertain. Where that absorption is strong, the index is uncertain too, even at long wavelengths. In a magnet one shift for all transitions is crude, and those within an ion's own shell, which colour many such crystals, are missing.", "The remaining notes are on the crystal's structure and ground state.", "Its volume ends 6% smaller than in the measured structure from which it began. The calculation leaves out thermal and zero-point expansion.", "The magnetic order is undecided, since the lowest states are too close to rank with confidence."]}, "run_times": {"this_property": ["HSE06 single point with band energies (54 atoms, 24 k-points, bands at 4 k-points, spin-polarised): 1.9 min on 16 vCPUs (Intel Xeon).", "r²SCAN+rVV10 single point with independent-particle optics (54 atoms, 112 k-points, 216 bands, k·p interpolation between the k-points, spin-polarised): 89 s on 16 vCPUs (AMD EPYC).", "r²SCAN+rVV10 single point with independent-particle optics (54 atoms, 112 k-points, 1 k-point for the optics, 77 empty bands, spin-polarised): 3.9 min on 16 vCPUs (Intel Xeon).", "Together these used 1.9 vCPU-hours."]}}